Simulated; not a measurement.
{"formula": "CaLa2Zn8", "space_group": "Immm", "property": "Bader charges", "method": {"name": "r²SCAN, with Bader's analysis of the density", "program": "our DFT code", "known_error": "In our tests on over 100 crystals, our DFT code's and VASP's mean charges of an element differed by 0.01 e in the median, and by about 0.3 e at most, in perchlorates, where our DFT code's match a calculation with all the electrons."}, "notes": ["Sites are numbered by element in the order of the structure's list, and are given only where an element's atoms differ by 0.05 e or more.", "A Bader charge is not an oxidation state: in a salt it's usually smaller, and in an alloy it also counts how the atoms share the space.", "Our own script averages the atoms' charges, and gives any maximum of the density on a bond between two like atoms of a non-metal or metalloid to those atoms.", "Electrons between the atoms, as in an electride, count as an atom's unless the density has a maximum there."], "values": {"mean_charges_e": {"Ca": 1.39, "La": 1.34, "Zn": -0.51}, "charges_of_unlike_sites_e": {"Zn1": -0.71, "Zn2": -0.45, "Zn3": -0.44}, "mean_basin_volumes_Å3": {"Ca": 15.1, "La": 23.6, "Zn": 21.0}}, "structure": {"cell": {"a": 4.509, "b": 6.897, "c": 14.805}, "sites": [["Ca", "2a", 0, 0, 0], ["La", "4j", 0.5, 0, 0.3563], ["Zn", "4h", 0, 0.1803, 0.5], ["Zn", "4i", 0, 0, 0.2105], ["Zn", "8l", 0, 0.3185, 0.3412]], "relaxed_in": "r²SCAN", "starting_structure": "a calculated one from the Alexandria database"}, "ground_state": {"method": "r²SCAN", "program": "our DFT code", "energy_above_hull_meV_per_atom": 40, "magnetic_order": "none"}, "run_times": {"this_property": ["Our DFT code, r²SCAN single point with Bader charges (11 atoms, 432 k-points): 15 s on 16 vCPUs (AMD EPYC)."]}}